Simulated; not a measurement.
{"formula": "PtS2", "space_group": "P-3m1", "property": "point defect", "of": {"defect": "interstitial Li"}, "method": {"name": "HSE06 supercell at one k-point, with the atoms held where r²SCAN+rVV10 left them after a search in PBEsol, and corrected for its size", "program": "VASP 6.6.1, with our DFT code for the band gap and the permittivities, and pydefect 0.10.1 for the correction"}, "notes": ["Charges from +1 to −1 were calculated, in a supercell of 54 atoms whose images lie 10.7 Å apart. There, at one mean-value k-point, away from Γ, VASP relaxed eight defect structures with PBEsol, and then, with r²SCAN+rVV10, the best at each charge that the defect held. A relaxation stops, often at its first step in the second functional, once it is predicted to gain under 4 meV more in the first or 8 meV in the second, and that gain is counted. One that runs out of steps may have up to 50 meV left. The size correction (after Kumagai and Oba) uses a static permittivity of 9.8 to 19.3 by axis.", "This method can miss carriers that trap themselves on low-spin Co in its oxides, so it may miss one on Pt here, and a shallow level may in truth be deep.", "Only the nearest neighbours are listed, so longer bonds may be left out.", "A shallow level's depth isn't the hybrid's own, since the model takes its mass and permittivity from the study in r²SCAN."], "caution": "The crystal's structure or ground state is in some doubt; see the notes after the results.", "structure": {"cell": {"a": 3.552, "c": 5.128}, "sites": [["Pt", "1a", 0, 0, 0], ["S", "2d", "1/3", "2/3", 0.2391]], "relaxed_in": "r²SCAN+rVV10", "starting_structure": "a calculated one from the Open Quantum Materials Database"}, "values": {"host_band_gap_eV": 1.22, "stable_charges": [1, 0], "transition_levels": [{"charges": "+1/0", "above_valence_band_eV": 1.2, "below_conduction_band_eV": 0.02, "kind": "shallow donor"}]}, "ground_state": {"method": "r²SCAN+rVV10", "program": "our DFT code", "energy_above_hull_meV_per_atom": 0, "magnetic_order": "none"}, "notes_on_the_results": {"notes": ["VASP then ran HSE06 on two of the defect's structures and on the perfect cell, with the atoms held. Those are the states that were stable in r²SCAN or might become so, and the hybrid hasn't tested any other charge. The valence-band top is the perfect cell's highest level, moved by r²SCAN's step from its k-point to the true top, and the gap of 1.2 eV is HSE06's by our DFT code. These values leave out spin–orbit coupling, which widens the ground state's gap by 0.05 eV.", "As the Fermi level rises through the gap, the defect's charge goes from +1 to 0. (+1/0) is shallow: no deeper state of its electron was found, and a hydrogen-like model with a calculated band mass of 0.33 free-electron masses binds it by roughly 0.019 eV. No negative state was found to be stable in the gap.", "Counting from the valence-band top, the study from r²SCAN+rVV10's energies, in the same gap, has (+1/0) shallow, about 0.019 eV from the conduction-band bottom by a hydrogen-like model.", "At a charge of +1, it has 6 S at 2.50 Å and 2 Pt at 2.67 Å.", "The remaining notes are on the crystal's structure and ground state.", "The crystal's relaxation began in space group C2/m with 3 atoms in the primitive cell, and ended within 0.03 Å of the higher symmetry of space group P-3m1.", "At its size, the gap in r²SCAN+rVV10 is typically 20 to 40% too narrow, by our tests, and can be under half the real one."], "on_the_method": {"known_error": "This sort of defect wasn't checked systematically, but donors' levels deeper than 0.1 eV were 0.3 eV from measured ones on average, and anion vacancies' 0.5 eV."}}, "run_times": {"this_property": ["Our DFT code, r²SCAN single point, 2 runs (3 atoms): 4 s (240 k-points) and 8 s (864 k-points) on 4 vCPUs.", "Our DFT code, r²SCAN single point with band energies, 3 runs (3 atoms, 450 k-points): from 4 s (bands at 47 k-points) to 7 s (bands at 232 k-points) on 4 vCPUs, summing to 15 s.", "Our DFT code, HSE06 single point with band energies (3 atoms, 288 k-points, bands at 3 k-points): 12 s on 16 vCPUs (AMD EPYC).", "Our DFT code, HSE06 single point (3 atoms, 288 k-points): 9 s on 16 vCPUs (Intel Xeon).", "Our DFT code, r²SCAN single point with band energies (3 atoms, 384 k-points, bands at 4 k-points): 4 s on 4 vCPUs (Intel Xeon).", "Our DFT code, r²SCAN DFPT Γ-point phonons, permittivity and Born charges with their ground state (3 atoms, 450 k-points, 1,323-point k-mesh for the density and further k-points of its own for the field's response): 48 s on 4 vCPUs (Intel Xeon).", "pydefect, finite-size charge corrections, 9 runs: 2 to 3 s each on 4 vCPUs, summing to 20 s.", "Its runs, timed or not, include those on the perfect crystal, and the semilocal search for the defect's structures."]}}